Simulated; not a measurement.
{"formula": "SrZn2", "space_group": "Imma", "property": "vacancy", "of": {"defect": "Zn vacancy", "charge": 0}, "method": {"name": "r²SCAN supercell, relaxed in a fixed cell", "program": "dft", "known_error": "In 25 pure metals the vacancy's energy was 0.3 eV from the measured one on average and up to 1.1 eV off; no alloy or metallic compound was checked, and of magnetic compounds only two oxides, whose O vacancies were 0.3 and 0.9 eV too high."}, "notes": ["It is in a supercell of 48 atoms that repeats every 10.9 Å.", "Its cell was run without spin, so no moment was looked for.", "In the compound the chemical potential of Zn is at most its element's, and wherever it is lower, the vacancy costs less by as much."], "values": {"formation_energy_with_its_atom_put_in_its_element_eV": 0.84, "the_same_with_no_atom_moved_eV": 1.06, "element_as": "hcp Zn (space group P6_3/mmc)", "change_of_net_moment_muB": null}, "structure": {"cell": {"a": 4.753, "b": 7.712, "c": 7.637}, "sites": [["Sr", "4e", 0, 0.25, 0.0548], ["Zn", "8h", 0, 0.0703, 0.6624]], "relaxed_in": "r²SCAN", "starting_structure": "a measured one from the Crystallography Open Database"}, "ground_state": {"method": "r²SCAN", "program": "dft", "energy_above_hull_meV_per_atom": 0, "magnetic_order": "none"}, "notes_on_the_results": {"notes": ["Relaxing moves the nearest atoms: 4 Zn by 0.20 Å outwards on average; 2 Sr by 0.21 Å inwards.", "A learned potential (PET-OMat) gave DFT its first guess, and found no other low minimum by pushing the atoms around this vacancy."]}, "run_times": {"this_property": ["The learned potential PET-OMat, relaxations of a supercell with a vacancy (47 atoms, 1 defect position): 33 s on 16 vCPUs (AMD EPYC).", "r²SCAN relaxation in a fixed cell (47 atoms, 16 k-points, 4 steps): 93 s on 4 vCPUs (AMD EPYC 9R45).", "r²SCAN relaxation in a fixed cell (48 atoms, 16 k-points, 4 steps): 4 s on one H100 GPU.", "r²SCAN single point, 2 runs: 20 s (6 atoms, 1,024 k-points) and 2.0 min (47 atoms, 128 k-points) on 16 vCPUs (AMD EPYC).", "r²SCAN single point, 2 runs: 16 s (6 atoms, 128 k-points) and 59 s (47 atoms, 16 k-points) on 4 vCPUs.", "r²SCAN single point (48 atoms, 128 k-points): 7 s on one H100 GPU.", "Together these used 58 vCPU-minutes and 11 s of an H100.", "Its runs, timed or not, include those on the perfect crystal, but not any shared ones behind its element's energy."]}}